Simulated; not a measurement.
{"material": "amorphous Y₆₄Hf₃₆ oxide", "nominal_atomic_percent": {"Hf": 13.43, "O": 62.69, "Y": 23.88}, "how_its_cells_were_made": "The learned potential PET-MAD-S 1.6 cooled 6 melts of about 100 atoms (starting temperature 4200 to 4500 K) at 97 to 880 K/ps, with its pressure corrected to DFT's, to 45% of their starting temperature, and then to 300 K in a few ps. VASP, in r²SCAN+rVV10 without spin, then relaxed each glass's atoms and volume at 0 K. Springs kept the hot anions from pairing. So fast a quench leaves more disorder than a real glass has, and the composition may really crystallise or unmix.", "cell": "Number 2 of 6. One cell's values scatter about the glass's.", "atoms_in_the_cell": {"Hf": 14, "O": 64, "Y": 24}, "structure": {"method": "A learned potential's quench, last relaxed in r²SCAN+rVV10 by our DFT code.", "cubic_cell_side_angstrom": 11.069, "positions_angstrom": {"Hf": [[4.97, 2.2, 7.45], [1.54, 6.13, 10.93], [10.88, 6.2, 8.04], [8.6, 3.39, 7.15], [1.34, 4.38, 2.46], [3.8, 6.09, 8.14], [1.91, 9.08, 9.19], [8.8, 3.24, 3.06], [4.94, 9.38, 7.42], [7.53, 5.6, 9.4], [6.83, 4.78, 1.4], [9.7, 6.78, 1.31], [2.03, 8.03, 5.95], [1.73, 1.09, 10.18]], "O": [[10.08, 7.59, 3.21], [4.36, 0.28, 7.32], [8.52, 3.14, 1.01], [6.85, 3.46, 3.01], [3.29, 0.24, 3.52], [0.25, 1.31, 0.54], [8.5, 5.67, 0.08], [6.05, 0.53, 3.93], [8.99, 9.73, 8.76], [5.47, 1.8, 9.45], [0.48, 10.41, 9.76], [3.05, 1.38, 0.67], [7.27, 4.89, 7.45], [10.44, 4.44, 7.05], [0.44, 10.21, 2.1], [6.69, 9.69, 6.53], [4.38, 4.31, 7.4], [6.16, 6.67, 1.74], [8.14, 6.94, 5.35], [0.27, 7.71, 0.62], [1.99, 5.59, 7.38], [9.49, 10.07, 6.03], [0.66, 0.63, 4.52], [6.3, 4.28, 10.52], [2.65, 3.1, 3.28], [5.41, 7.16, 7.36], [9.02, 3.9, 5.01], [5.96, 9.77, 1.06], [8.56, 5.51, 2.71], [8.15, 9.8, 3.58], [4.79, 4.4, 1.71], [8.74, 3.46, 9.2], [3.17, 8.11, 7.9], [4.91, 4.66, 4.5], [6.89, 2.12, 6.86], [3.07, 6.58, 5.1], [5.45, 9.56, 9.42], [9.02, 6.77, 8.48], [9.53, 1.64, 6.61], [1.9, 3.92, 0.46], [3.0, 10.65, 9.76], [3.68, 9.39, 5.69], [6.5, 7.17, 9.97], [5.89, 1.67, 1.09], [2.71, 8.1, 10.9], [8.72, 8.53, 0.88], [2.91, 2.44, 9.15], [8.28, 0.22, 0.05], [3.88, 8.38, 2.31], [11.04, 7.33, 6.35], [1.33, 8.79, 4.31], [0.89, 7.35, 9.24], [10.99, 5.22, 1.15], [4.16, 2.24, 5.57], [0.84, 4.79, 4.42], [5.71, 7.59, 4.28], [3.47, 5.66, 10.04], [1.34, 9.9, 7.23], [0.35, 4.93, 9.62], [0.19, 1.93, 9.04], [2.26, 6.18, 1.97], [1.66, 2.52, 6.3], [8.81, 1.35, 3.65], [10.92, 2.96, 2.73]], "Y": [[10.47, 3.36, 10.96], [7.33, 0.26, 2.14], [10.51, 11.04, 7.79], [10.05, 5.97, 4.78], [1.73, 8.39, 2.16], [2.67, 0.46, 5.67], [7.5, 9.22, 10.25], [10.45, 9.85, 4.07], [4.78, 0.2, 10.86], [4.05, 3.46, 10.94], [1.35, 3.51, 8.16], [4.87, 7.91, 0.29], [7.36, 2.18, 10.42], [4.89, 2.49, 3.38], [10.96, 2.57, 5.1], [8.48, 8.44, 6.97], [4.78, 9.71, 3.8], [4.31, 6.26, 3.1], [7.72, 0.4, 5.46], [1.55, 1.12, 2.45], [6.19, 5.9, 5.79], [10.25, 10.24, 0.36], [7.6, 7.74, 3.26], [2.94, 4.27, 5.43]]}}, "density": {"method": "The volume that VASP's r²SCAN+rVV10 gave after the learned potential's quench.", "known_error": "It was 4% from the measured density (root mean square) in 45 oxide glasses and dense films.", "g_per_cm3": 6.93}, "thermal_conductivity": {"method": "Calculated by the harmonic theory of Allen and Feldman, in r²SCAN+rVV10 without spin, by our plane-wave PAW DFT code. That relaxed the cell's atoms again at its volume, to 0.003 eV/Å, and found its force constants by perturbation theory, at 500 eV and Γ. They were interpolated to 4×4×4 wavevectors, with the long-ranged forces of the Born charges. A mode's diffusivity sums its couplings to the others by the heat flux, and we gave that sum's delta function a Gaussian's standard deviation of 0.99 meV, which is four spacings of the lower half of the modes. The modes have Bose–Einstein statistics, and the structure is frozen at every temperature. Anharmonicity, the long free paths of sound waves, any electrons' heat and a film's interfaces are left out.", "known_error": "It usually reads low, and it failed its check on films. For about 55 bulk oxide glasses at room temperature, it gave a median 0.8 of the measured value, and 0.65 to 1.1 for eight in ten. About a quarter of those were measured as diffusivities, which we multiplied by our own heat capacities. For 19 oxide and nitride films the median was 0.8 too, but that range was 0.5 to 1.6, and it predicted the changes between one laboratory's films no better than assuming none. In–Zn and In–Ga–Zn oxides read 0.45 to 0.75, and no oxide of Hf or Zr could be checked. Other temperatures are nearly unchecked, and the cold values can be much lower still, as Si₃N₄'s was at 100 K.", "at_300_k_w_per_m_k": 0.913, "along_x_y_and_z_at_300_k_w_per_m_k": [0.952, 0.889, 0.898], "by_temperature_w_per_m_k": {"100 K": 0.477, "150 K": 0.655, "200 K": 0.776, "250 K": 0.857, "300 K": 0.913, "400 K": 0.98, "500 K": 1.02, "600 K": 1.04}}, "dielectric_response": {"method": "Perturbation theory in r²SCAN+rVV10 by our DFT code, on a shifted 2×2×2 mesh, with the ions' part from the harmonic modes at Γ. One soft mode can dominate that part in a cell.", "known_error": "These weren't themselves checked against measurements. In 356 oxide cells both constants were a median 2% above those of a method in VASP, whose static constant erred by about 25% against measured oxides. That one was 1.6 to 1.8 times too high for five of nine films with much La or Zr, and only 0.4 to 0.6 of the four highest measured constants, those of Nb₂O₅, SrTa₂O₆, LaLuO₃ and a bismuth borate.", "electronic_dielectric_constant": 4.17, "static_dielectric_constant": 21.1, "mean_born_charges_e": {"Hf": 4.86, "O": -2.49, "Y": 3.82}}, "notes_on_the_results": {"remarks": ["2 of the 6 melts showed Bragg peaks at first, and ended amorphous only when cooled again, faster."]}, "run_times": ["r²SCAN+rVV10 relaxation, perturbation theory with a field and Allen–Feldman sums in our DFT code (102 atoms): 840 s on 16 vCPUs (Intel Xeon)."]}